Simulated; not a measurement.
{"formula": "MgCd3Se4", "space_group": "P-43m", "property": "shifts of the vibrations at Γ with pressure", "method": {"name": "harmonic modes at Γ, from force constants by displacements in r²SCAN+rVV10, in cells with 2% less and more volume, with the shape and atoms relaxed", "program": "The DFT code, with our own scripts for the modes and their slopes", "known_error": "In our tests on 14 insulators without moments, half of 62 measured slopes, all under 10 cm⁻¹ per GPa, were met within 0.4, and nine in ten within 1.1."}, "notes": ["A Grüneisen parameter is −d ln ν/d ln V, and a slope is that times the frequency over the bulk modulus, both at zero pressure and 0 K.", "Under 50 cm⁻¹ neither a Grüneisen parameter nor a slope counts as a value, since a small error in the forces can change them much.", "In our tests, two codes' Grüneisen parameters differed by up to 0.15 for lines above 170 cm⁻¹, and mostly by up to 0.4 for those from 90 to 150, and none under 90 was compared. For a line near 90 cm⁻¹ that pressure softens fast, they were −5.9 and −4.4.", "Polar modes are taken at their transverse frequencies.", "The remaining notes are on the crystal's structure and ground state.", "The gap in r²SCAN+rVV10 is typically 20 to 30% too narrow, by our tests."], "values": {"highest_mode_slope_cm-1_per_GPa": 9.5, "highest_mode_gruneisen_parameter": 1.79, "least_gruneisen_parameter_of_modes_from_50_cm-1": -2.7, "modes": [{"frequency_cm-1": 40, "symmetry": "T1", "allowed_in": "neither Raman nor infrared", "gruneisen_parameter": null, "slope_cm-1_per_GPa": null, "kinetic_energy_and_motion": "Cd 71%, Se 29%"}, {"frequency_cm-1": 55, "symmetry": "T2", "allowed_in": "Raman and infrared", "gruneisen_parameter": -2.7, "slope_cm-1_per_GPa": -2.8, "kinetic_energy_and_motion": "Cd 47%, Se 43%"}, {"frequency_cm-1": 157, "symmetry": "T2", "allowed_in": "Raman and infrared", "gruneisen_parameter": 1.3, "slope_cm-1_per_GPa": 3.9, "kinetic_energy_and_motion": "Cd 69%, Se 28%; stretches Cd–Se"}, {"frequency_cm-1": 173, "symmetry": "T2", "allowed_in": "Raman and infrared", "gruneisen_parameter": 1.67, "slope_cm-1_per_GPa": 5.5, "kinetic_energy_and_motion": "Se 66%, Cd 33%; stretches Cd–Se"}, {"frequency_cm-1": 173, "symmetry": "A1", "allowed_in": "Raman", "gruneisen_parameter": 1.33, "slope_cm-1_per_GPa": 4.3, "kinetic_energy_and_motion": "Se 100%"}, {"frequency_cm-1": 176, "symmetry": "E", "allowed_in": "Raman", "gruneisen_parameter": 1.28, "slope_cm-1_per_GPa": 4.3, "kinetic_energy_and_motion": "Se 100%; stretches Cd–Se"}, {"frequency_cm-1": 185, "symmetry": "T1", "allowed_in": "neither Raman nor infrared", "gruneisen_parameter": 1.86, "slope_cm-1_per_GPa": 6.5, "kinetic_energy_and_motion": "Se 71%, Cd 29%; stretches Cd–Se"}, {"frequency_cm-1": 282, "symmetry": "T2", "allowed_in": "Raman and infrared", "gruneisen_parameter": 1.79, "slope_cm-1_per_GPa": 9.5, "kinetic_energy_and_motion": "Mg 83%, Se 17%; stretches Mg–Se"}], "bulk_modulus_GPa": 53}, "structure": {"cell": {"a": 6.057}, "sites": [["Mg", "1a", 0, 0, 0], ["Cd", "3c", 0, 0.5, 0.5], ["Se", "4e", 0.2446, 0.2446, 0.2446]], "relaxed_in": "r²SCAN+rVV10", "starting_structure": "a calculated one from the Open Quantum Materials Database"}, "ground_state": {"method": "r²SCAN+rVV10", "program": "dft", "energy_above_hull_meV_per_atom": 8, "magnetic_order": "none"}, "notes_on_the_results": {"notes": ["A separate calculation of its harmonic spectrum, by frozen waves, found no imaginary mode at its own wavevectors."]}, "run_times": {"this_property": ["r²SCAN+rVV10 relaxation in a fixed cell, 3 runs (8 atoms, 256 k-points): from 7 s (1 step) to 11 s (2 steps) on 16 vCPUs (AMD EPYC), summing to 26 s.", "r²SCAN+rVV10 finite-difference Γ-point phonons with their ground state, 2 runs (8 atoms, 5×5×5 k-mesh): 34 to 44 s each on 16 vCPUs.", "r²SCAN+rVV10 finite-difference Γ-point phonons with their ground state (8 atoms, 5×5×5 k-mesh): 34 s on 16 vCPUs (AMD EPYC).", "Together these used 37 vCPU-minutes."]}}